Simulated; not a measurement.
{"formula": "NbCrNi6", "space_group": "Pmm2", "property": "magnetic moments under pressure", "method": {"name": "r²SCAN, from cells of slightly less and more volume with the shape and atoms relaxed, at 0 K", "program": "dft", "known_error": "In our tests of r²SCAN on three strongly magnetic metals, the net moment's fall with pressure was within 12% of the measured one in two of them, but three times too small in YFe₂, and in 29 crystals whose d ln m/d ln V was 1 or more, another meta-GGA found no magnetic order in half, and typically differed by a factor of two in the rest."}, "notes": ["The remaining notes are on the crystal's structure and ground state.", "r²SCAN puts the magnetic metals Cr, Fe and Co too low in energy beside many of their compounds, so one that has been made can seem unstable, most of all where that element is among its competing phases.", "r²SCAN can give a metal moments that are too large, or that the real one lacks, and can choose the wrong order."], "values": {"log_moment_slope_with_log_volume": 1.56, "hydrostatic_bulk_modulus_GPa": 211}, "structure": {"cell": {"a": 4.125, "b": 5.048, "c": 4.425}, "sites": [["Nb", "1a", 0, 0, 0], ["Cr", "1d", 0.5, 0.5, 0.3108], ["Ni", "1b", 0, 0.5, 0.9907], ["Ni", "1c", 0.5, 0, 0.348], ["Ni", "2g", 0, 0.2567, 0.4941], ["Ni", "2h", 0.5, 0.2593, 0.8164]], "relaxed_in": "r²SCAN", "starting_structure": "a guess, made by putting other elements into another crystal's structure, and relaxing or resizing it with learned potentials"}, "ground_state": {"method": "r²SCAN", "program": "dft", "energy_above_hull_meV_per_atom": 23, "magnetic_order": "antiferromagnetic"}, "notes_on_the_results": {"notes": ["With 2% less and more volume (steps of 0.02 in ln V), and the shape and atoms relaxed, in the same magnetic order, the pressure changes by +4.42 and −4.02 GPa, which is a bulk modulus of 211 GPa. Each 1% of volume changes a by 0.31%, b by 0.35% and c by 0.34%.", "The integral of the spin density's size, which is 0.45 μB per atom, changes by −3.17% when squeezed and by +3.06% when stretched, so d ln m/d ln V is 1.56."]}, "run_times": {"this_property": ["r²SCAN relaxation in a fixed cell, 6 runs (16 atoms, 8×8×8 k-mesh, spin-polarised): from 87 s (2 steps) to 3.1 min (3 steps) on 16 vCPUs (Intel Xeon), summing to 13 min."]}}